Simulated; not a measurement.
{"formula": "Sc2Co2CuZn5", "space_group": "P4/mbm", "property": "magnetic ground state among collinear orders", "method": {"name": "r²SCAN", "program": "dft", "known_error": "On metals of V to Ni other than oxides and halides in our tests, it told rightly whether a magnet has a net moment or is an antiferromagnet in 82 of 96, made strong magnets' net moments 14% too large on average, and gave moments to 13 of 22 that have no magnetic order. Its competing phases and elements may have used any of our builds. Put on one zero, their energies agreed within 0.13 meV per atom in nine of ten, but about one magnetic run in fifty ended in another state."}, "notes": ["The moments are spins alone, and a site's is that within a sphere whose radius is about 0.4 of its atom's shortest bond.", "r²SCAN puts the magnetic metals Cr, Fe and Co too low in energy beside many of their compounds, so one that has been made can seem unstable, most of all where that element is among its competing phases.", "Plain r²SCAN's moments in the antiferromagnetic metals that we tested were about right where the measured ones are large, but 1 to 2 μB too high where those are about 2 μB or less. Plain r²SCAN also gives moments, small or large, to many metals that have no magnetic order."], "caution": "Some of these results are doubtful; see the notes after them.", "structure": {"cell": {"a": 8.58, "c": 3.986}, "sites": [["Sc", "4g", 0.1752, 0.6752, 0], ["Co", "4g", 0.3819, 0.8819, 0], ["Cu", "2a", 0, 0, 0], ["Zn", "2c", 0, 0.5, 0.5], ["Zn", "8j", 0.0656, 0.2043, 0.5]], "relaxed_in": "r²SCAN", "starting_structure": "a calculated one from the Alexandria database"}, "values": {"magnetic_order": "antiferromagnetic", "kind_of_order_is_decided_in_this_method": false, "net_moment_μB_per_formula_unit": 0.0, "site_moments_μB": {"Sc": [0.18, -0.18], "Co": [1.07, -1.07]}, "list_of_orders": [{"order": "the ground state's order (spins opposed in none of the Co–Co pairs at 2.90 Å, all at 3.96 Å, none at 4.84 Å and none at 6.84 Å)", "energy_meV_per_magnetic_atom": -1.6}, {"order": "parallel spins (0.8 μB on Co)", "energy_meV_per_magnetic_atom": 0}, {"order": "spins opposed in none of the Co–Co pairs at 2.90 Å, none at 3.96 Å, half at 4.84 Å and all at 6.84 Å (0.3 to 0.8 μB on Co)", "energy_meV_per_magnetic_atom": 14.1}, {"order": "spins opposed in all of the Co–Co pairs at 2.90 Å, all at 3.96 Å, half at 4.84 Å and none at 6.84 Å", "energy_meV_per_magnetic_atom": 17.2}]}, "ground_state": {"method": "r²SCAN", "program": "dft", "energy_above_hull_meV_per_atom": 128}, "notes_on_the_results": {"notes": ["By their coarse meshes of k-points, the list's energies can be several meV off.", "The magnetic order is undecided, since the lowest states are too close to rank with confidence. One of them has a net moment of 1.2 μB per formula unit, and the values are for another. Spins are parallel out to 2.87 Å, and opposed in all of the Co–Co pairs at 3.99 Å and in none at 4.85 Å. The spins form alternating (001) layers, 4.0 Å apart.", "This is the lowest state found from 13 collinear starts. The list's distances and energies, per Co, are from rougher runs with fewer k-points, on the structure relaxed from parallel spins. With the two compared states relaxed and with the full k-points, this state lies 1.6 meV per Co below parallel spins. The list leaves out further states, from +21 up."]}}